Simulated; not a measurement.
{"formula": "Hf3TiN2", "space_group": "Amm2", "property": "Bader charges", "method": {"name": "r²SCAN, with Bader's analysis of the density", "program": "our DFT code", "known_error": "In our tests on over 100 crystals, our DFT code's and VASP's mean charges of an element differed by 0.01 e in the median, and by about 0.3 e at most, in perchlorates, where our DFT code's match a calculation with all the electrons."}, "notes": ["Sites are numbered by element in the order of the structure's list, and are given only where an element's atoms differ by 0.05 e or more.", "A Bader charge is not an oxidation state: in a salt it's usually smaller, and in an alloy it also counts how the atoms share the space.", "Our own script averages the atoms' charges, and gives any maximum of the density on a bond between two like atoms of a non-metal or metalloid to those atoms.", "Electrons between the atoms, as in an electride, count as an atom's unless the density has a maximum there.", "The values leave out spin–orbit coupling."], "structure": {"cell": {"a": 3.198, "b": 7.536, "c": 7.269}, "sites": [["Hf", "2a", 0, 0, 0], ["Hf", "4e", 0.5, 0.2068, 0.298], ["Ti", "2a", 0, 0, 0.5968], ["N", "2a", 0, 0, 0.3058], ["N", "2b", 0.5, 0, 0.7848]], "relaxed_in": "r²SCAN", "starting_structure": "a calculated one from the Open Quantum Materials Database"}, "values": {"mean_charges_e": {"Hf": 0.96, "Ti": 1.18, "N": -2.02}, "charges_of_unlike_sites_e": {"Hf1": 0.87, "Hf2": 1.0}, "mean_basin_volumes_Å3": {"Hf": 17.3, "Ti": 12.0, "N": 11.9}}, "ground_state": {"method": "r²SCAN", "program": "our DFT code", "energy_above_hull_meV_per_atom": 35, "magnetic_order": "none"}, "run_times": {"this_property": ["Our DFT code, r²SCAN single point with Bader charges (6 atoms, 1,000 k-points): 35 s on 4 vCPUs (AMD EPYC)."]}}